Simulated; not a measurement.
{"formula": "MgZn2S3", "space_group": "Cmc2_1", "property": "infrared spectrum", "method": {"name": "r²SCAN, from the harmonic vibrations at Γ and the Born charges", "program": "dft", "known_error": "In our tests of r²SCAN on 200 measured infrared and Raman lines of 41 crystals, half of the frequencies were within 1.6% and nine in ten within 7%, soft ones worst, but no intensity was compared with a measurement."}, "notes": ["By symmetry, the optical modes are 8A2, seen in Raman spectra alone; and 9A1 + 7B1 + 9B2, seen in both Raman and infrared spectra.", "Only a few kinds of bond are examined in naming a mode's motion, so it may also stretch others.", "The lines are at their harmonic, transverse frequencies. Stability away from Γ wasn't calculated. Intensities are areas, averaged over directions and for a mole of the formula as it's written. A relative one has the largest as 100, and is null where symmetry forbids the line. Brackets give the direction of the field that is absorbed. Only the main shares of the kinetic energy are given.", "The remaining notes are on the crystal's structure and ground state.", "The gap in r²SCAN is typically 20 to 30% too narrow, by our tests."], "values": {"infrared_active_lines": 25, "strongest_line_cm-1": 280, "its_intensity_km_per_mol": 403, "total_intensity_km_per_mol": 1861, "highest_polar_longitudinal_frequency_cm-1": 393, "lines": [{"frequency_cm-1": 75, "symmetry": "A2", "relative_intensity": null, "raman_active": true, "kinetic_energy": "Zn 63%, S 30%"}, {"frequency_cm-1": 76, "symmetry": "A1 (∥ c)", "relative_intensity": 0, "raman_active": true, "kinetic_energy": "Zn 64%, S 29%"}, {"frequency_cm-1": 107, "symmetry": "A2", "relative_intensity": null, "raman_active": true, "kinetic_energy": "Zn 86%"}, {"frequency_cm-1": 108, "symmetry": "B1 (∥ a)", "relative_intensity": 0, "raman_active": true, "kinetic_energy": "Zn 85%"}, {"frequency_cm-1": 118, "symmetry": "B2 (∥ b)", "relative_intensity": 0, "raman_active": true, "kinetic_energy": "Zn 72%, S 20%"}, {"frequency_cm-1": 121, "symmetry": "A2", "relative_intensity": null, "raman_active": true, "kinetic_energy": "Zn 59%, S 26%"}, {"frequency_cm-1": 126, "symmetry": "A1 (∥ c)", "relative_intensity": 0, "raman_active": true, "kinetic_energy": "Zn 59%, S 23%, Mg 18%"}, {"frequency_cm-1": 131, "symmetry": "B2 (∥ b)", "relative_intensity": 0, "raman_active": true, "kinetic_energy": "Zn 47%, S 29%, Mg 24%"}, {"frequency_cm-1": 133, "symmetry": "B1 (∥ a)", "relative_intensity": 1, "raman_active": true, "kinetic_energy": "Zn 73%, S 16%"}, {"frequency_cm-1": 140, "symmetry": "A1 (∥ c)", "relative_intensity": 0, "raman_active": true, "kinetic_energy": "Zn 40%, S 31%, Mg 29%"}, {"frequency_cm-1": 199, "symmetry": "B2 (∥ b)", "relative_intensity": 3, "raman_active": true, "kinetic_energy": "Zn 61%, S 23%, Mg 16%"}, {"frequency_cm-1": 204, "symmetry": "A2", "relative_intensity": null, "raman_active": true, "kinetic_energy": "Zn 53%, S 25%, Mg 22%"}, {"frequency_cm-1": 205, "symmetry": "B1 (∥ a)", "relative_intensity": 6, "raman_active": true, "kinetic_energy": "Zn 54%, S 24%, Mg 22%"}, {"frequency_cm-1": 209, "symmetry": "A1 (∥ c)", "relative_intensity": 1, "raman_active": true, "kinetic_energy": "Zn 38%, S 34%, Mg 28%"}, {"frequency_cm-1": 232, "symmetry": "B2 (∥ b)", "relative_intensity": 2, "raman_active": true, "kinetic_energy": "S 34%, Mg 33%, Zn 32%"}, {"frequency_cm-1": 274, "symmetry": "B2 (∥ b)", "relative_intensity": 21, "raman_active": true, "kinetic_energy": "S 88%"}, {"frequency_cm-1": 278, "symmetry": "A1 (∥ c)", "relative_intensity": 14, "raman_active": true, "kinetic_energy": "S 89%"}, {"frequency_cm-1": 280, "symmetry": "A1 (∥ c)", "relative_intensity": 100, "raman_active": true, "kinetic_energy": "S 72%, Zn 23%", "motion": "stretches Zn–S"}, {"frequency_cm-1": 286, "symmetry": "B1 (∥ a)", "relative_intensity": 72, "raman_active": true, "kinetic_energy": "S 79%, Zn 16%", "motion": "stretches Zn–S"}, {"frequency_cm-1": 288, "symmetry": "A2", "relative_intensity": null, "raman_active": true, "kinetic_energy": "S 79%, Zn 17%", "motion": "stretches Zn–S"}, {"frequency_cm-1": 292, "symmetry": "B2 (∥ b)", "relative_intensity": 74, "raman_active": true, "kinetic_energy": "S 73%, Zn 20%", "motion": "stretches Zn–S"}, {"frequency_cm-1": 300, "symmetry": "A2", "relative_intensity": null, "raman_active": true, "kinetic_energy": "S 88%", "motion": "stretches Zn–S"}, {"frequency_cm-1": 305, "symmetry": "A1 (∥ c)", "relative_intensity": 2, "raman_active": true, "kinetic_energy": "S 71%, Mg 17%", "motion": "stretches Zn–S"}, {"frequency_cm-1": 309, "symmetry": "B1 (∥ a)", "relative_intensity": 25, "raman_active": true, "kinetic_energy": "S 86%", "motion": "stretches Zn–S"}, {"frequency_cm-1": 316, "symmetry": "A2", "relative_intensity": null, "raman_active": true, "kinetic_energy": "S 90%", "motion": "stretches Zn–S"}, {"frequency_cm-1": 317, "symmetry": "B1 (∥ a)", "relative_intensity": 10, "raman_active": true, "kinetic_energy": "S 85%", "motion": "stretches Zn–S"}, {"frequency_cm-1": 325, "symmetry": "B2 (∥ b)", "relative_intensity": 2, "raman_active": true, "kinetic_energy": "S 91%", "motion": "stretches Zn–S"}, {"frequency_cm-1": 338, "symmetry": "A1 (∥ c)", "relative_intensity": 41, "raman_active": true, "kinetic_energy": "S 53%, Mg 47%", "motion": "stretches Mg–S"}, {"frequency_cm-1": 342, "symmetry": "B2 (∥ b)", "relative_intensity": 5, "raman_active": true, "kinetic_energy": "S 54%, Mg 45%", "motion": "stretches Mg–S"}, {"frequency_cm-1": 348, "symmetry": "B2 (∥ b)", "relative_intensity": 43, "raman_active": true, "kinetic_energy": "Mg 51%, S 49%", "motion": "stretches Mg–S"}, {"frequency_cm-1": 348, "symmetry": "A2", "relative_intensity": null, "raman_active": true, "kinetic_energy": "Mg 51%, S 48%", "motion": "stretches Mg–S"}, {"frequency_cm-1": 349, "symmetry": "A1 (∥ c)", "relative_intensity": 2, "raman_active": true, "kinetic_energy": "S 60%, Mg 39%", "motion": "stretches Mg–S"}, {"frequency_cm-1": 353, "symmetry": "B1 (∥ a)", "relative_intensity": 38, "raman_active": true, "kinetic_energy": "S 57%, Mg 42%", "motion": "stretches Mg–S"}]}, "structure": {"cell": {"a": 11.644, "b": 6.723, "c": 6.317}, "sites": [["Mg", "4a", 0, 0.1704, 0], ["Zn", "8b", 0.1686, 0.3349, 0.4986], ["S", "4a", 0, 0.1779, 0.6125], ["S", "8b", 0.1726, 0.3394, 0.1278]], "relaxed_in": "r²SCAN", "starting_structure": "a calculated one from the Alexandria database"}, "ground_state": {"method": "r²SCAN", "program": "dft", "energy_above_hull_meV_per_atom": 17, "magnetic_order": "none"}, "notes_on_the_results": {"notes": ["The Born charges, as means over directions and each element's atoms, are 1.96 for Mg, 1.96 for Zn and −1.96 for S."]}, "run_times": {"this_property": ["r²SCAN DFPT Γ-point phonons, permittivity and Born charges with their ground state (12 atoms, 36 k-points, further k-points of its own for the field's response): 35 s on 16 vCPUs (AMD EPYC)."]}}